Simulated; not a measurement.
{"formula": "Li8IrO6", "space_group": "R-3", "property": "orbital make-up of the electronic states", "method": {"name": "r²SCAN, with Löwdin's projections of the states", "program": "our DFT code", "known_error": "In our tests on 61 crystals, our DFT code and VASP agreed within 0.05 eV on a centre and 1 point on a share nine times in ten, but another choice of orbitals often changes a share by 10 to 60% of itself, and typically moves a centre by 0.1 eV, or by 0.3 for an early metal's d and 0.7 for a metal's p."}, "notes": ["Our DFT code projects the states on free atoms' orbitals, made orthogonal by Löwdin's method, and our own script averages over energy, so counts and shares are approximate.", "A shell's centre is the mean energy of the middle 80% of its filled states, over all its element's atoms, and its marks are the means around their 10% and 90% points. Its count includes its share of the bonds, so a formally empty shell has one too.", "What a shell has below the lowest energy that is counted, as in the 2s bands of N, O and F, is left out, so its count can be short.", "Energies are from the valence-band top, and states are counted down to −12 eV. A shell may have gaps between its marks, so its centre is a mean and needn't be a level. Weight in a distant band can pull a mark far out, and the centre too.", "The shares of the highest filled and the lowest empty state are means over any states that are degenerate with them. Those within 0.3 eV can differ, since a flatter band nearby can outweigh that state.", "The rest of the states lies in shells that aren't named, such as most elements' outer s, or in no orbital, as between the atoms. Most metals' empty p shells aren't projected on, so their neighbours' counts and shares take in part of that weight.", "These states are calculated without spin–orbit coupling, which would split Ir 5d, and could mix or swap the make-up of the band edges.", "The remaining notes are on the crystal's structure and ground state.", "The ground state's two gaps alone don't show whether spin–orbit coupling has inverted the bands.", "The magnetic orders were compared without spin–orbit coupling, which is strong on Ir, and can change which is lowest.", "r²SCAN can choose the wrong magnetic order, or give one to a crystal that really has none."], "caution": "The crystal's structure or ground state is in some doubt; see the notes after the results.", "structure": {"cell": {"a": 5.387, "c": 14.914}, "sites": [["Li", "6c", 0, 0, 0.3415], ["Li", "18f", 0.0159, 0.3676, 0.8827], ["Ir", "3a", 0, 0, 0], ["O", "18f", 0.0106, 0.3158, 0.0801]], "relaxed_in": "r²SCAN", "starting_structure": "a calculated one from the Materials Project"}, "values": {"filled_shells": {"Ir 5d": {"electrons_per_atom": 6.8, "centre_eV": -3.43, "lower_mark_eV": -6.0, "upper_mark_eV": -0.1}, "O 2p": {"electrons_per_atom": 5.3, "centre_eV": -3.57, "lower_mark_eV": -5.7, "upper_mark_eV": -1.8}}, "shares_within_0.3_eV_of_the_valence_band_top_percent": {"Ir 5d": 56, "O 2p": 40, "the rest": 3}, "shares_within_0.3_eV_of_the_conduction_band_bottom_percent": {"Ir 5d": 64, "O 2p": 33, "the rest": 3}, "shares_of_the_highest_filled_state_percent": {"Ir 5d": 56, "O 2p": 41, "the rest": 2}, "shares_of_the_lowest_empty_state_percent": {"Ir 5d": 67, "O 2p": 29, "the rest": 4}}, "ground_state": {"method": "r²SCAN", "program": "our DFT code", "energy_above_hull_meV_per_atom": 13, "magnetic_order": "antiferromagnetic"}, "notes_on_the_results": {"notes": ["The remaining notes are on the crystal's structure and ground state.", "Without a U, the gap in r²SCAN of a compound with moments on an open d shell can be several times too narrow.", "Spin–orbit coupling takes the ground state's largest spin moment from 0.50 to 0.17 μB."]}, "run_times": {"this_property": ["Our DFT code, r²SCAN single point with density of states (30 atoms, 144 k-points, 924-point k-mesh for the density of states, spin-polarised): 1.7 min on 16 vCPUs (AMD EPYC)."]}}